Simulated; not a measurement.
{"formula": "CaGaGe", "space_group": "Pnma", "property": "optical response and colour of a metal", "method": {"name": "r²SCAN", "program": "dft", "known_error": "In our tests on 21 metals, its reflectance near 633 nm missed the measured one by 4 percentage points in the median, but by 19 to 28 in copper, TiN and AuAl₂, and in an earlier test by 38 in VN."}, "notes": ["The spectrum is that of independent particles, without local fields or spin–orbit coupling. The free electrons' damping isn't calculated, but taken as 0.1 eV. The transitions between bands are smeared by 0.1 eV, and their lifetimes, which would smooth peaks and dips, are left out.", "A reflectance is a flat surface's at normal incidence, and the colour is that of its mirror reflection in daylight. They and ε are means over polarisations. The film is free-standing and has that mean ε, and the sunlight is AM1.5G. The sphere is far smaller than the wavelength, and a value for a range is a mean over photon energy.", "The lowest plasmon is taken as the first energy at which ε₁ rises through zero with an ε₂ under 2, or under 5 if that zero is sharp. The strongest peak of energy loss can lie far higher. Over 8 eV ε₁ often grazes zero, so the plasmon can be many eV wide, and another zero could have counted. Its energy hasn't been tested against measurement."], "values": {"unscreened_plasma_energy_of_free_electrons_eV": 3.66, "least_unscreened_plasma_energy_over_polarisations_eV": 2.41, "polarisation_of_plasmon_and_onset": "along c", "lowest_plasmon_eV": 13.8, "interband_onset_eV": null, "reflectance_percent": {"450 nm": 54, "550 nm": 51, "633 nm": 51, "650 nm": 50}, "permittivity_at_633_nm": {"ε1": 4.5, "ε2": 20}, "interband_ε2": {"0.5 eV": 27, "0.75 eV": 28, "1 eV": 20, "1.25 eV": 25, "1.5 eV": 25, "2 eV": 19, "3 eV": 20, "5 eV": 5.7}, "colour_CIELAB": {"L*": 77, "a*": 0, "b*": -3, "C*": 3}, "sunlight_absorbed_by_an_opaque_piece_percent": 46, "daylight_through_a_10_nm_film_percent": 22, "width_of_hyperbolic_range_eV": 0.0, "absorption_of_a_small_sphere_in_water_um2_per_um3": {"400 to 700 nm": 11, "700 to 1350 nm": 5.0}, "mean_interband_ε2_from_800_to_2500_nm": 25}, "structure": {"cell": {"a": 7.079, "b": 4.15, "c": 8.838}, "sites": [["Ca", "4c", 0.0154, 0.25, 0.1873], ["Ga", "4c", 0.1536, 0.25, 0.5763], ["Ge", "4c", 0.2778, 0.25, 0.9093]], "relaxed_in": "r²SCAN", "starting_structure": "a calculated one from the Open Quantum Materials Database"}, "ground_state": {"method": "r²SCAN", "program": "dft", "energy_above_hull_meV_per_atom": 81, "magnetic_order": "none"}, "notes_on_the_results": {"notes": ["The free electrons' plasma energy is 3.66 eV (2.4 along a, 3.8 along b and 4.4 along c). The plasmon is given for light polarised along c, where the crystal conducts best. That polarisation's ε₁ first rises through zero at 0.98 eV, but with an ε₂ of 24 that is too damped to count as a plasmon. The lowest zero that is sharp, or has little loss, is the plasmon at 13.80 eV.", "Up to 8 eV, the mean ε₂ of the transitions between bands has a local peak of 26 at 1.4 eV. For light polarised along c, the ε₂ of the transitions between bands is already over 1 at 0.3 eV, the lowest energy that is looked at, so no onset is given. A clear window, in which it stays under 1 just above the plasmon, is looked for only where the plasmon lies under 5 eV.", "At 633 nm, by axis, ε is 3.8 + 18i along a, 13 + 13i along b and −2.7 + 28i along c. Depending on the polarisation, it reflects 49% along a, 42% along b and 61% along c, a contrast of 19 points.", "The absorption of a small sphere of it in water has no strong, clear peak between 0.5 and 5 eV, but rises to 85 μm² per μm³ by 5 eV. The sphere's plasmon needs ε₁ near −3.5 and a small ε₂.", "From 1.78 eV to 3.26 eV, ε₁ is negative for one polarisation and positive for another, and that is the widest of several such stretches. But to count as hyperbolic it has to be larger in size than ε₂ in both, and no such range is 0.05 eV wide. Within that stretch it comes nearest at 2.68 eV, where ε is 6.5 + 19i along a, 6.7 + 22i along b and −7.1 + 21i along c.", "The remaining notes are on the crystal's structure and ground state.", "The crystal lies 81 meV per atom above another structure of this formula, a measured one (COD 1539877) in space group P6_3/mmc."]}, "run_times": {"this_property": ["r²SCAN single point with independent-particle optics (12 atoms, 240 k-points, 120-point k-mesh for the optics, 170 bands, k·p interpolation between the k-points): 2.7 min on 4 vCPUs (Intel Xeon)."]}}